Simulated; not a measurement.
{"formula": "Na2MnRuO6", "space_group": "P2_1/c", "property": "relaxed structure and formation energy", "method": {"name": "r²SCAN+U (U = 1.7 eV on Mn)", "program": "dft", "known_error": "On oxides and halides with a U in our tests, it missed measured formation enthalpies by 0.03 eV per atom and volumes by 1% on average. Its competing phases and elements may have used any of our builds. Put on one zero, their energies agreed within 0.13 meV per atom in nine of ten, but about one magnetic run in fifty ended in another state."}, "notes": ["A learned potential took the relaxation's first steps, and DFT finished it. No distortion of lower symmetry was looked for, except any that an order of spins or orbitals brings, so the crystal may be unstable against one.", "The hull is built from a list of measured and predicted phases of these elements, in the same method. Most of those were relaxed by a learned potential and then loosely by DFT, which in a few left the potential's cell as it was.", "The energies of the metals with a U, and of O₂, F₂ and Cl₂, each have a shift that is fitted to measured formation enthalpies.", "The states at the Fermi level are averaged over about 0.1 eV.", "A label such as O1 counts that element's sites, in the structure's order.", "The formation energy is relative to bcc Na, Mn's fitted energy, hcp Ru and O₂'s fitted energy.", "Our list of phases has no other structure of this formula, so none was compared.", "The calculation leaves out spin–orbit coupling, which is strong on Ru, and can change or remove the moments, and with them the order and any gap.", "r²SCAN+U can choose the wrong magnetic order, or give one to a crystal that really has none."], "caution": "Some of these results are doubtful; see the notes after them.", "values": {"formation_energy_eV_per_atom": -1.548, "energy_above_hull_meV_per_atom": 98, "band_gap_eV": 0.0, "states_at_fermi_level_per_eV_per_atom": 0.34, "unenhanced_sommerfeld_coefficient_mJ_per_K2_per_mol_of_atoms": 0.8, "density_g_per_cm3": 4.87, "volume_Å3_per_atom": 10.15, "magnetic_order": "ferrimagnetic", "kind_of_order_is_decided_in_this_method": true, "net_moment_μB_per_formula_unit": 1.06, "dimensions_of_bonding": 3, "is_polar": false, "nearest_neighbours_Å": {"Mn–O": 1.88, "Ru–O": 1.9, "Na–O": 2.29}, "neighbours": {"Na": "10 O (8 at 2.29 to 2.57 and 2 at 2.90 to 2.95 Å) [2 more O at 3.14 Å]", "Mn": "6 O (4 at 1.88 and 2 at 1.89 Å) [MnO₆ octahedron]", "Ru": "6 O (4 at 1.90 and 2 at 1.91 Å) [RuO₆ octahedron]", "O1": "1 Mn at 1.88 Å, 1 Ru at 1.90 Å (Mn–O–Ru 157°) and 4 Na (2 at 2.29 to 2.41 and 2 at 2.90 to 2.95 Å)", "O2": "1 Mn at 1.88 Å, 1 Ru at 1.91 Å (Mn–O–Ru 155°) and 3 Na (1 at 2.29, 1 at 2.55 and 1 at 2.57 Å)", "O3": "1 Mn at 1.89 Å, 1 Ru at 1.90 Å (Mn–O–Ru 155°) and 3 Na (1 at 2.29, 1 at 2.56 and 1 at 2.57 Å)"}, "shortest_distances_of_other_pairs_Å": {"Na–Mn": 3.06, "Na–Ru": 3.07, "Na–Na": 3.65, "Mn–Ru": 3.7}, "lowest_mixture_of_other_formulas": [{"formula": "Na2Mn3O7", "space_group": "P-1", "share_of_atoms": 0.4, "formation_energy_eV_per_atom": -1.953, "structure_is_from": "the Materials Project"}, {"formula": "Na2RuO4", "space_group": "P2_1/c", "share_of_atoms": 0.233, "formation_energy_eV_per_atom": -1.553, "structure_is_from": "the Materials Project"}, {"formula": "NaRuO4", "space_group": "I4_1/a", "share_of_atoms": 0.2, "formation_energy_eV_per_atom": -1.267, "structure_is_by_analogy": true}, {"formula": "NaRuO3", "space_group": "R-3", "share_of_atoms": 0.167, "formation_energy_eV_per_atom": -1.498, "structure_is_from": "our own calculations"}], "energy_above_that_mixture_meV_per_atom": 98}, "structure": {"cell": {"a": 5.209, "b": 5.256, "c": 9.063, "beta": 125.09}, "sites": [["Na", "4e", 0.2559, 0.0356, 0.7494], ["Mn", "2a", 0, 0, 0], ["Ru", "2d", 0.5, 0, 0.5], ["O", "4e", 0.1787, 0.0114, 0.2486], ["O", "4e", 0.2408, 0.7095, 0.0351], ["O", "4e", 0.3277, 0.207, 0.0363]], "relaxed_in": "r²SCAN+U (U = 1.7 eV on Mn)", "before_relaxation": {"source": "a calculated one from the Open Quantum Materials Database", "space_group": "P2_1/c", "cell": {"a": 5.232, "b": 5.306, "c": 9.111, "beta": 125.05}, "sites": [["Na", "4e", 0.2585, 0.0415, 0.7492], ["Mn", "2a", 0, 0, 0], ["Ru", "2d", 0.5, 0, 0.5], ["O", "4e", 0.1695, 0.015, 0.2496], ["O", "4e", 0.2442, 0.7062, 0.0405], ["O", "4e", 0.3376, 0.2049, 0.0408]]}}, "notes_on_the_results": {"notes": ["Through its 10 O, Na shares faces with 2 Na, 2 Mn and 2 Ru, edges with 4 Na, 2 Mn and 2 Ru, and corners with 8 Na. Through its 6 O, Mn shares faces with 4 Na, edges with 4 Na, and corners with 6 Ru. Through its 6 O, Ru shares faces with 4 Na, edges with 4 Na, and corners with 6 Mn.", "Occupations of the d shells' natural orbitals, out of 1 for each spin, with U = 1.7 eV on Mn: Mn, majority 0.98 × 3, 0.46, 0.45 and minority 0.32, 0.31, 0.18, 0.16 × 2.", "The electrons with a U may settle in several states, and this is the lowest that a search found in this cell.", "The crystal comes out as a metal with its U, which suits insulators: a U favours moments, and an order of charges or orbitals that would open a gap can be missed."]}, "run_times": {"relaxation_and_ground_state": ["The learned potential PET-OMat, first guess at the structure, which DFT may not use (20 atoms): 8 s on 4 vCPUs (Intel Xeon).", "r²SCAN+U single point, 9 runs (20 atoms): from 19 s (24 k-points, spin-polarised, light settings) to 43 s (48 k-points, spin-polarised) on 4 vCPUs (Intel Xeon), summing to 3.9 min.", "r²SCAN+U single point, 33 runs (spin-polarised): from 11 s (20 atoms, 96 k-points, light settings) to 4.2 min (40 atoms, 240 k-points) on 16 vCPUs, summing to 25 min.", "r²SCAN+U search for the lowest filling of the orbitals, 2 runs (20 atoms, 18 k-points, spin-polarised, light settings): 29 to 63 s each on 4 vCPUs (Intel Xeon).", "r²SCAN+U single point, 4 runs (20 atoms, 48 k-points, spin-polarised): 4.9 to 7.0 min each on 4 vCPUs (Intel Xeon), summing to 24 min.", "r²SCAN+U relaxation, 4 runs (spin-polarised): from 18 s (20 atoms, 200 k-points, 5 steps) to 2.4 min (40 atoms, 96 k-points, 7 steps) on 16 vCPUs, summing to 6.5 min.", "r²SCAN+U single point with band energies, 3 runs (20 atoms, 480 k-points, spin-polarised): from 47 s (bands at 50 k-points) to 59 s (bands at 102 k-points) on 16 vCPUs, summing to 2.7 min.", "Together these used 11 vCPU-hours."]}}